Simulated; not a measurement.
{"formula": "C18H32CdN6O8", "space_group": "C2", "property": "orbital make-up of the electronic states", "method": {"name": "r²SCAN+rVV10, with Löwdin's projections of the states", "program": "our DFT code", "known_error": "In our tests on 61 crystals, our DFT code and VASP agreed within 0.05 eV on a centre and 1 point on a share nine times in ten, but another choice of orbitals often changes a share by 10 to 60% of itself, and typically moves a centre by 0.1 eV, or by 0.3 for an early metal's d and 0.7 for a metal's p."}, "notes": ["Our DFT code projects the states on free atoms' orbitals, made orthogonal by Löwdin's method, and our own script averages over energy, so counts and shares are approximate.", "A shell's centre is the mean energy of the middle 80% of its filled states, over all its element's atoms, and its marks are the means around their 10% and 90% points. Its count includes its share of the bonds, so a formally empty shell has one too.", "In our tests against measurement (in arXiv:1505.05245 and arXiv:2007.11150), r²SCAN put the d states of Zn and Cd 1.6 to 3.2 eV too high.", "Energies are from the valence-band top, and states are counted down to −12 eV, or −17 for Cd 4d. A shell may have gaps between its marks, so its centre is a mean and needn't be a level. Weight in a distant band can pull a mark far out, and the centre too.", "The shares of the highest filled and the lowest empty state are means over any states that are degenerate with them. Those within 0.3 eV can differ, since a flatter band nearby can outweigh that state.", "The rest of the states lies in shells that aren't named, such as most elements' outer s, or in no orbital, as between the atoms. Most metals' empty p shells aren't projected on, so their neighbours' counts and shares take in part of that weight.", "The remaining notes are on the crystal's structure and ground state.", "The gap in r²SCAN+rVV10 is typically 20 to 30% too narrow, by our tests."], "caution": "Some of these results are doubtful; see the notes after them.", "structure": {"cell": {"a": 25.665, "b": 5.437, "c": 8.975, "beta": 107.25}, "sites": [["N", "4c", 0.045, 0, 0.9346], ["N", "4c", 0.1371, 0.5569, 0.5467], ["N", "4c", 0.154, 0.3014, 0.8255], ["H", "4c", 0.012, 0.1436, 0.6432], ["H", "4c", 0.0151, 0.8777, 0.8812], ["H", "4c", 0.0304, 0.8294, 0.6422], ["H", "4c", 0.0703, 0.0578, 0.5866], ["H", "4c", 0.0651, 0.9175, 0.0374], ["H", "4c", 0.0997, 0.854, 0.4088], ["H", "4c", 0.1123, 0.8956, 0.8612], ["H", "4c", 0.1278, 0.3761, 0.5488], ["H", "4c", 0.1485, 0.8117, 0.2111], ["H", "4c", 0.1674, 0.145, 0.7849], ["H", "4c", 0.1758, 0.6468, 0.9156], ["H", "4c", 0.1829, 0.5463, 0.307], ["H", "4c", 0.1952, 0.8384, 0.4007], ["H", "4c", 0.2334, 0.1347, 0.1544], ["H", "4c", 0.239, 0.9252, 0.0092], ["H", "4c", 0.2519, 0.3212, 0.7971], ["Cd", "2a", 0, 0.3339, 0], ["C", "4c", 0.0464, 0.0164, 0.6657], ["C", "4c", 0.0748, 0.5134, 0.2862], ["C", "4c", 0.0804, 0.0358, 0.8362], ["C", "4c", 0.1071, 0.2887, 0.8637], ["C", "4c", 0.1179, 0.6769, 0.3955], ["C", "4c", 0.1643, 0.7208, 0.3239], ["C", "4c", 0.1661, 0.6733, 0.6749], ["C", "4c", 0.1838, 0.5267, 0.8273], ["C", "4c", 0.2448, 0.4735, 0.8679], ["O", "4c", 0.0428, 0.6245, 0.1697], ["O", "4c", 0.0747, 0.2885, 0.3106], ["O", "4c", 0.0864, 0.4652, 0.9113], ["O", "4c", 0.1802, 0.8916, 0.6753]], "relaxed_in": "r²SCAN+rVV10", "starting_structure": "a measured one from the Crystallography Open Database"}, "values": {"filled_shells": {"N 2p": {"electrons_per_atom": 3.9, "centre_eV": -4.89, "lower_mark_eV": -9.5, "upper_mark_eV": -0.4}, "H 1s": {"electrons_per_atom": 0.7, "centre_eV": -5.27, "lower_mark_eV": -10.4, "upper_mark_eV": -2.7}, "Cd 4d": {"electrons_per_atom": 10.0, "centre_eV": -5.72, "lower_mark_eV": -6.5, "upper_mark_eV": -4.2}, "C 2p": {"electrons_per_atom": 2.6, "centre_eV": -4.87, "lower_mark_eV": -8.8, "upper_mark_eV": -2.4}, "O 2p": {"electrons_per_atom": 4.7, "centre_eV": -2.65, "lower_mark_eV": -6.4, "upper_mark_eV": -0.2}}, "shares_within_0.3_eV_of_the_valence_band_top_percent": {"O 2p": 59, "N 2p": 22, "C 2p": 10, "H 1s": 3, "Cd 4d": 2, "the rest": 4}, "shares_within_0.3_eV_of_the_conduction_band_bottom_percent": {"C 2p": 47, "O 2p": 18, "N 2p": 12, "H 1s": 10, "the rest": 14}, "shares_of_the_highest_filled_state_percent": {"O 2p": 64, "N 2p": 20, "C 2p": 11, "Cd 4d": 1, "H 1s": 1, "the rest": 3}, "shares_of_the_lowest_empty_state_percent": {"C 2p": 49, "O 2p": 17, "N 2p": 13, "H 1s": 9, "the rest": 13}}, "ground_state": {"method": "r²SCAN+rVV10", "program": "our DFT code", "energy_above_hull_meV_per_atom": 110, "magnetic_order": "none"}, "notes_on_the_results": {"notes": ["What a shell has below the lowest energy that is counted, as in the 2s bands of N, O and F, is left out, so its count can be short. That limit may run through a band here, so the marks and centres of H 1s may depend on it."]}, "run_times": {"this_property": ["Our DFT code, r²SCAN+rVV10 single point with density of states (65 atoms, 75 k-points, 847-point k-mesh for the density of states): 8.1 min on 16 vCPUs (AMD EPYC)."]}}